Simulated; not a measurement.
{"material": "amorphous Si₆₈B₃₂ oxynitride with 50% N", "nominal_atomic_percent": {"B": 12.94, "N": 29.77, "O": 29.77, "Si": 27.51}, "how_its_cells_were_made": "The learned potential PET-MAD-S 1.6 cooled 6 melts of about 100 atoms (starting temperature 3900 to 4400 K) at 110 to 120 K/ps, with its pressure corrected to DFT's, to 45% of their starting temperature, and then to 300 K in a few ps. VASP, in r²SCAN+rVV10 without spin, then relaxed each glass's atoms and volume at 0 K. Springs kept the hot anions from pairing. So fast a quench leaves more disorder than a real glass has, and the composition may really crystallise or unmix.", "caution": "Some of these results are doubtful; see the notes after them.", "cell": "Number 3 of 6. One cell's values scatter about the glass's.", "atoms_in_the_cell": {"B": 13, "N": 29, "O": 30, "Si": 27}, "structure": {"method": "A learned potential's quench, last relaxed in r²SCAN+rVV10 by our DFT code.", "cubic_cell_side_angstrom": 10.492, "positions_angstrom": {"B": [[4.07, 6.18, 5.45], [2.14, 4.78, 5.2], [8.57, 7.38, 9.18], [0.77, 6.25, 6.5], [7.65, 9.02, 4.45], [1.64, 6.5, 8.82], [7.62, 0.67, 7.74], [3.39, 8.67, 2.24], [8.92, 7.85, 2.04], [7.57, 9.87, 2.19], [4.0, 6.27, 8.84], [6.68, 3.6, 3.6], [1.38, 8.55, 7.07]], "N": [[5.69, 9.23, 10.46], [5.96, 6.19, 0.79], [2.38, 9.48, 1.61], [9.32, 4.49, 4.46], [9.06, 6.95, 3.19], [5.26, 5.62, 8.5], [0.91, 2.73, 2.42], [8.71, 8.71, 5.35], [4.48, 4.88, 5.86], [4.59, 9.83, 4.72], [4.61, 1.95, 5.17], [2.63, 3.76, 4.31], [5.8, 3.04, 7.49], [0.97, 6.77, 10.11], [2.64, 8.95, 6.85], [5.37, 1.65, 10.22], [1.16, 4.81, 6.2], [4.76, 0.98, 2.1], [7.61, 10.23, 3.61], [1.11, 7.08, 7.59], [5.3, 3.67, 3.38], [7.23, 2.69, 4.83], [7.64, 8.47, 1.7], [2.57, 1.69, 0.38], [7.28, 4.59, 2.74], [4.6, 7.46, 5.44], [4.85, 8.44, 2.34], [7.83, 6.35, 9.17], [10.18, 8.29, 1.42]], "O": [[9.76, 5.15, 1.5], [6.8, 3.94, 9.84], [2.63, 1.09, 3.75], [0.02, 0.2, 2.36], [3.45, 10.1, 9.51], [7.07, 5.05, 6.31], [9.39, 8.37, 9.26], [9.23, 3.47, 6.69], [6.76, 0.71, 6.62], [6.74, 8.06, 4.22], [8.81, 2.02, 2.9], [7.35, 0.38, 1.29], [9.23, 0.8, 5.4], [1.34, 4.22, 0.13], [10.27, 2.0, 0.41], [0.96, 9.75, 10.0], [4.0, 7.53, 9.37], [1.63, 5.76, 2.23], [2.75, 7.88, 3.19], [0.49, 8.76, 3.89], [0.63, 2.4, 5.07], [0.09, 6.75, 5.46], [8.61, 10.27, 7.68], [2.7, 6.05, 4.8], [7.52, 1.5, 8.79], [4.47, 3.81, 1.04], [4.3, 5.85, 2.76], [5.13, 9.23, 7.61], [0.3, 9.37, 6.81], [2.77, 5.68, 8.72]], "Si": [[4.6, 9.02, 9.14], [5.81, 0.33, 0.74], [4.24, 0.78, 3.86], [8.13, 4.05, 5.62], [2.34, 10.43, 0.12], [5.65, 4.72, 7.12], [6.49, 5.56, 9.76], [0.77, 9.25, 2.38], [4.27, 3.57, 4.68], [6.05, 7.94, 1.14], [4.12, 8.97, 6.27], [9.84, 7.75, 4.49], [2.83, 6.29, 3.11], [10.1, 1.7, 2.01], [1.25, 2.72, 0.71], [5.16, 8.36, 4.05], [8.88, 5.25, 2.94], [0.18, 8.34, 10.29], [5.46, 4.87, 2.02], [0.73, 5.54, 0.87], [6.33, 2.56, 9.12], [9.41, 9.92, 6.32], [10.44, 3.75, 5.61], [1.71, 2.41, 3.86], [8.25, 1.24, 4.2], [5.99, 2.02, 6.12], [4.21, 2.2, 0.89]]}}, "density": {"method": "The volume that VASP's r²SCAN+rVV10 gave after the learned potential's quench.", "known_error": "It was 4% from the measured density (root mean square) in 45 oxide glasses and dense films.", "g_per_cm3": 2.57}, "thermal_conductivity": {"method": "Calculated by the harmonic theory of Allen and Feldman, in r²SCAN+rVV10 without spin, by our plane-wave PAW DFT code. That relaxed the cell's atoms again at its volume, to 0.003 eV/Å, and found its force constants by perturbation theory, at 500 eV and Γ. They were interpolated to 4×4×4 wavevectors, with the long-ranged forces of the Born charges. A mode's diffusivity sums its couplings to the others by the heat flux, and we gave that sum's delta function a Gaussian's standard deviation of 1.9 meV, which is four spacings of the lower half of the modes. The modes have Bose–Einstein statistics, and the structure is frozen at every temperature. Anharmonicity, the long free paths of sound waves, any electrons' heat and a film's interfaces are left out.", "known_error": "It usually reads low, and it failed its check on films. For about 55 bulk oxide glasses at room temperature, it gave a median 0.8 of the measured value, and 0.65 to 1.1 for eight in ten. About a quarter of those were measured as diffusivities, which we multiplied by our own heat capacities. For 19 oxide and nitride films the median was 0.8 too, but that range was 0.5 to 1.6, and it predicted the changes between one laboratory's films no better than assuming none. In–Zn and In–Ga–Zn oxides read 0.45 to 0.75, and no oxide of Hf or Zr could be checked. Other temperatures are nearly unchecked, and the cold values can be much lower still, as Si₃N₄'s was at 100 K.", "at_300_k_w_per_m_k": 0.951, "along_x_y_and_z_at_300_k_w_per_m_k": [0.989, 1.06, 0.806], "by_temperature_w_per_m_k": {"100 K": 0.372, "150 K": 0.576, "200 K": 0.735, "250 K": 0.856, "300 K": 0.951, "400 K": 1.09, "500 K": 1.17, "600 K": 1.23}}, "dielectric_response": {"method": "Perturbation theory in r²SCAN+rVV10 by our DFT code, on a shifted 2×2×2 mesh, with the ions' part from the harmonic modes at Γ. One soft mode can dominate that part in a cell.", "known_error": "These weren't themselves checked against measurements. In 356 oxide cells both constants were a median 2% above those of a method in VASP, whose static constant erred by about 25% against measured oxides. That one was 1.6 to 1.8 times too high for five of nine films with much La or Zr, and only 0.4 to 0.6 of the four highest measured constants, those of Nb₂O₅, SrTa₂O₆, LaLuO₃ and a bismuth borate.", "electronic_dielectric_constant": 3.05, "static_dielectric_constant": 5.75, "mean_born_charges_e": {"B": 2.06, "N": -2.13, "O": -1.76, "Si": 3.25}}, "notes_on_the_results": {"caution": ["In this cell, as last relaxed in r²SCAN+rVV10 by our DFT code, boron has only two neighbours within 2 Å at 1 of 13 sites. The learned potential's fast quench often leaves such atoms, which a real glass needn't have. In r²SCAN+rVV10, cells with them typically have a harmonic mode at 1,800 to 2,100 cm⁻¹, which cells without them lack."]}, "run_times": ["r²SCAN+rVV10 relaxation, perturbation theory with a field and Allen–Feldman sums in our DFT code (99 atoms): 366 s on 16 vCPUs (AMD EPYC)."]}